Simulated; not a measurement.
{"formula": "PtF4", "space_group": "Fdd2", "property": "point defect", "of": {"defect": "Mn on Pt's site"}, "method": {"name": "r²SCAN supercell at one k-point, searched from several starting structures in PBEsol, relaxed in VASP, given its energies by single points in our DFT code, corrected for its size, and set against HSE06's band edges", "program": "VASP 6.6.1 for the supercells' structures, with our DFT code for their energies, our DFT code for the band edges and the permittivity, and pydefect 0.10.1 for the correction", "known_error": "Twenty-nine levels of Ti to Cu, nearly all in tetrahedral semiconductors, were 0.2 eV from measured ones on average, but both in gaps of over 3.5 eV were 0.8 too high; formation energies were 0.5 eV off for Schottky and Frenkel pairs, nearly all in halides, and a like calculation of neutral oxygen vacancies was 0.8 eV off. All those tests but the oxygen vacancies' had VASP's energies for the supercells, and not our DFT code's. The cells weren't relaxed again in our DFT code, which would usually change the energies only slightly. A capture's relaxation and emission peak are more sensitive to that."}, "notes": ["Charges from +3 to −1 were calculated, in a supercell of 60 atoms whose images lie 9.6 Å apart. There, at one mean-value k-point, away from Γ, VASP relaxed 27 defect structures with PBEsol, and then, with r²SCAN, the best at each charge that the defect held. A relaxation stops, often at its first step in the second functional, once it is predicted to gain under 4 meV more in the first or 8 meV in the second, and that gain is counted. One that runs out of steps may have up to 50 meV left. The size correction (after Kumagai and Oba) uses a static permittivity of 3.4 to 5.0 by axis.", "Where Mn has a partly filled d or f shell, its levels are less sure, since r²SCAN misplaces such a shell.", "The remaining notes are on the crystal's structure and ground state.", "In our tests on compounds of Rh, Ir, Pd, Pt or Au with oxygen or a halogen, the gap in r²SCAN was typically 30 to 50% narrower than HSE06's, which may itself be too wide.", "With spin–orbit coupling a gap in r²SCAN is usually too narrow, so it needn't be nearer the real one than the gap without."], "caution": "Some of these results are doubtful; see the notes after them.", "values": {"host_band_gap_eV": 3.43, "stable_charges": [0, -1], "transition_levels": [{"charges": "0/-1", "above_valence_band_eV": 2.96, "below_conduction_band_eV": 0.47}], "formation_energy_with_fermi_level_at_valence_band_top_eV": {"0": 0.03, "-1": 3.0}, "formation_energy_with_fermi_level_in_mid_gap_eV": 0.03, "growth_for_these_energies": {"favours_the_defect": "most", "chemical_potentials_from_elements_at_0_K_eV": {"Mn": -8.51, "Pt": -2.84}, "in_equilibrium_with": ["solid MnF₄ from the Materials Project"]}, "unpaired_electrons": {"0": 3, "-1": 4}, "capture_of_a_carrier": {"charge_before": -1, "captures": "hole", "zero_phonon_line_eV": 2.96, "relaxation_energy_eV": null, "mean_phonon_energy_meV": null, "huang_rhys_factor": null, "classical_barrier_to_nonradiative_capture_eV": null, "emission_peak_if_radiative_eV": null, "emission_width_at_300_K_eV": null}}, "structure": {"cell": {"a": 9.289, "b": 9.564, "c": 5.739}, "sites": [["Pt", "8a", 0, 0, 0], ["F", "16b", 0.1181, 0.0858, 0.7768], ["F", "16b", 0.1199, 0.0878, 0.2601]], "relaxed_in": "r²SCAN", "starting_structure": "a measured one from the Crystallography Open Database"}, "ground_state": {"method": "r²SCAN", "program": "our DFT code", "energy_above_hull_meV_per_atom": 0, "magnetic_order": "none"}, "notes_on_the_results": {"notes": ["Aligned by the mean electrostatic potential, HSE06's valence-band top lies 1.12 eV below r²SCAN's, and its conduction-band bottom 0.56 eV above r²SCAN's, whose gap is 1.75 eV with the supercell's settings. These values leave out spin–orbit coupling, which narrows the ground state's gap by 0.13 eV. Unless it is said below, a deep level stays put while those edges move, so its depth changes by that edge's shift.", "The formation energies and levels are from single points in our DFT code with r²SCAN, at the same k-point, on the structures that VASP relaxed: the perfect cell's and the defect's at charges of +3, +1, 0 and −1. The elements' energies are our DFT code's too, as the chemical potentials are. The structures, the spins, the orbitals that decide which states count and the relaxation that follows a capture are VASP's. So are r²SCAN's own gap and band edges above, and the energy by which the perfect crystal traps a carrier, which therefore compares only roughly with the energies here.", "At a charge of 0, with three unpaired electrons and 93% of the atoms' spin on one Mn, it has 6 F at 1.72 to 1.96 Å, where Pt had 6 F at 1.88 to 2.04 Å. At a charge of −1, with four unpaired electrons and 91% of the atoms' spin on one Mn, it has 6 F at 1.76 to 2.04 Å, where Pt had 6 F at 1.88 to 2.04 Å.", "At a charge of −1 the defect can capture a hole from the valence-band top, which frees 2.96 eV. The energy that the atoms then give to phonons is too sensitive to the small forces that were left on the initial structure, so it isn't given, and nor is what follows from it. Any error in HSE06's gap passes into these energies. Transitions within Mn's own d or f shells weren't calculated.", "These numbers aren't settled, and are only for information. With the Fermi level at the valence-band top, the formation energy came out at 3.97 eV at a charge of +3.", "With the Fermi level at the valence-band top, the formation energy is 1.83 eV at a charge of +1. By these runs that charge is never stable, and in a larger cell the defect may not keep it.", "F₂ is taken as no richer than at 1000 K and 1 bar, and all else is at 0 K. With the Fermi level less than 0.44 eV below the conduction-band bottom its energy is below zero, so it would form until it had pushed the Fermi level back.", "The level (0/−1) lies inside r²SCAN's own conduction band, and would leave the gap if it moved with that edge to HSE06's. By this method, the last electron at a charge of −1 is bound hardly more deeply, if at all, than one that traps itself in the perfect crystal, which gains 0.37 eV with its self-interaction avoided. So it may belong or pass to the host, and that charge may not be stable. Only the nearest neighbours are listed, so longer bonds may be left out. In such a compound of Pt, HSE06's gap may be too wide as well as too narrow, and the levels' depths err with it. The edges' error also passes into the formation energies of charged states, and of those with a shallow or localised carrier."]}, "run_times": {"this_property": ["Our DFT code, r²SCAN single point, 6 runs: from 7 s (10 atoms, 72 k-points) to 29 s (60 atoms, 1 k-point, spin-polarised, charged cell) on 4 vCPUs, summing to 1.9 min.", "Our DFT code, HSE06 single point with band energies (10 atoms, 105 k-points, bands at 3 k-points): 53 s on 16 vCPUs (AMD EPYC).", "Our DFT code, r²SCAN single point with band energies (10 atoms, 189 k-points, bands at 4 k-points): 26 s on 4 vCPUs (Intel Xeon).", "Our DFT code, r²SCAN DFPT Γ-point phonons, permittivity and Born charges with their ground state (10 atoms, 5×5×5 k-mesh, further k-points of its own for the field's response): 24 s on 16 vCPUs (AMD EPYC).", "pydefect, finite-size charge corrections, 29 runs: 2 to 4 s each on 4 vCPUs (AMD EPYC), summing to 84 s.", "Its runs, timed or not, include those on the perfect crystal, and any on an element, but not those behind its hull of competing phases."]}}